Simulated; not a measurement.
{"formula": "Y7Ni2Zn", "space_group": "P4/mbm", "property": "electric field gradients and quadrupole couplings", "method": {"name": "r²SCAN", "program": "our DFT code", "known_error": "In our tests on 74 crystals, none a known magnet or with a U, 83 quadrupole couplings lay typically 10% from the measured ones, but small ones can be far off, and in four salts with nearly degenerate d orbitals Fe's Mössbauer splittings were mostly 1.6 to 3 times too large."}, "notes": ["The gradients are for atoms at rest. Vzz is the tensor's principal value of largest size. A coupling is the size of eQVzz/h, for the isotope's tabulated quadrupole moment Q (Stone, IAEA, INDC(NDS)-0833, 2021). A site's number counts its element's sites in the structure's order.", "The gradient at Ni is less sure than the known error says. In our repeats of gradients over 0.3 × 10²¹ V/m² that passed our other checks, our DFT code's and VASP's sizes differed by over a quarter at 17 of 48 sites of Ni and 12 of 44 of Ir, against 4% of all others.", "The gradients are those of the magnetic state, whose order, uneven filling of the orbitals or slight distortion can give a site a gradient or an asymmetry that the structure's symmetry forbids. Where it makes a site's atoms differ, the largest is given. An NQR line leaves out the hyperfine field of that order, which would split it."], "caution": "Some of these results are doubtful; see the notes after them.", "values": {"sites": {"Y1": {"Vzz_1e21_V_per_m2": -6.82, "asymmetry": 0.71}, "Y2": {"Vzz_1e21_V_per_m2": 3.99, "asymmetry": 0.19}, "Y3": {"Vzz_1e21_V_per_m2": -4.51, "asymmetry": 0.64}, "Ni": {"Vzz_1e21_V_per_m2": 4.64, "asymmetry": 0.79, "isotope": "61Ni", "quadrupole_coupling_size_MHz": 18.2, "highest_NQR_line_MHz": 9.99}, "Zn": {"Vzz_1e21_V_per_m2": 0.95, "asymmetry": 0.0, "Vzz_axis": "along c", "isotope": "67Zn", "quadrupole_coupling_size_MHz": 2.79, "highest_NQR_line_MHz": 0.838}}}, "structure": {"cell": {"a": 11.915, "c": 3.617}, "sites": [["Y", "2c", 0, 0.5, 0.5], ["Y", "4g", 0.1844, 0.6844, 0], ["Y", "8j", 0.059, 0.2054, 0.5], ["Ni", "4g", 0.3661, 0.8661, 0], ["Zn", "2a", 0, 0, 0]], "relaxed_in": "r²SCAN", "starting_structure": "a guess, made by putting other elements into another crystal's structure, and relaxing or resizing it with learned potentials"}, "ground_state": {"method": "r²SCAN", "program": "our DFT code", "energy_above_hull_meV_per_atom": 17, "magnetic_order": "ferromagnetic", "kind_of_order_is_decided_in_this_method": false}, "notes_on_the_results": {"notes": ["At Y1, Y2, Y3 and Ni, a coarser mesh of k-points may change the gradient by up to a quarter, or by 0.04 × 10²¹ V/m² where it is small.", "The remaining notes are on the crystal's structure and ground state.", "The magnetic order is undecided, since the lowest states are too close to rank with confidence. DFT often gives a metal weak moments that the real one lacks, so this one's may not be real."]}, "run_times": {"this_property": ["Our DFT code, r²SCAN single point with electric field gradients, 2 runs (20 atoms, spin-polarised): 77 s (162 k-points) and 3.1 min (352 k-points) on 16 vCPUs (AMD EPYC)."]}}